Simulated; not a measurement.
{"formula": "Cs3ZnH5", "space_group": "I4/mcm", "property": "point defect", "of": {"defect": "Mn on Zn's site"}, "method": {"name": "HSE06 supercell at one k-point, with the atoms held where r²SCAN left them after a search in PBEsol, and corrected for its size", "program": "VASP 6.6.1, with our DFT code for the band gap and the permittivities, and pydefect 0.10.1 for the correction", "known_error": "Twelve levels of V to Ni in five semiconductors, none an oxide or halide, lay 0.2 eV too near the valence band on average and up to 0.75."}, "notes": ["Charges from +3 to −3 were calculated, in a supercell of 72 atoms whose images lie 11.7 Å apart. There, at one mean-value k-point, away from Γ, VASP relaxed 41 defect structures with PBEsol, and then, with r²SCAN, the best at each charge that the defect held. A relaxation stops, often at its first step in the second functional, once it is predicted to gain under 4 meV more in the first or 8 meV in the second, and that gain is counted. One that runs out of steps may have up to 50 meV left. The size correction (after Kumagai and Oba) uses a static permittivity of 8.0 to 8.6 by axis.", "VASP then ran HSE06 on five of the defect's structures and on the perfect cell, with the atoms held. Those are the states that were stable in r²SCAN or might become so, with any other spin that lay lowest in PBEsol but that neither of the two could hold, and the hybrid hasn't tested any other charge. The valence-band top is the perfect cell's highest level, moved by r²SCAN's step from its k-point to the true top, and the gap of 3.7 eV is HSE06's by our DFT code.", "Only the nearest neighbours are listed, so longer bonds may be left out.", "The remaining notes are on the crystal's structure and ground state.", "The gap in r²SCAN is typically 20 to 30% too narrow, by our tests."], "caution": "Some of these results are doubtful; see the notes after them.", "values": {"host_band_gap_eV": 3.71, "stable_charges": [1, 0], "transition_levels": [{"charges": "+1/0", "above_valence_band_eV": 0.24, "below_conduction_band_eV": 3.46}]}, "structure": {"cell": {"a": 8.246, "c": 12.206}, "sites": [["Cs", "4a", 0, 0, 0.25], ["Cs", "8h", 0.1781, 0.6781, 0], ["Zn", "4b", 0, 0.5, 0.25], ["H", "4c", 0, 0, 0], ["H", "16l", 0.1149, 0.6149, 0.3297]], "relaxed_in": "r²SCAN", "starting_structure": "a calculated one from the Materials Project"}, "ground_state": {"method": "r²SCAN", "program": "our DFT code", "energy_above_hull_meV_per_atom": 0, "magnetic_order": "none"}, "notes_on_the_results": {"notes": ["As the Fermi level rises through the gap, the defect's charge goes from +1 to 0. (+1/0) lies 0.24 eV above the valence-band top and 3.46 eV below the conduction-band bottom. No negative state was found to be stable in the gap (though the crossing (0/−1) lies only 0.04 eV inside the conduction band).", "Counting from the valence-band top, the study from r²SCAN's energies, in the same gap, has (+1/0) at 0.30 eV; (0/−1) at 3.50 eV.", "At a charge of +1, with four unpaired electrons and 95% of the atoms' spin on one Mn, it has 4 H at 1.66 Å, where Zn had 4 H at 1.66 Å, and 4 H atoms have moved 0.6 to 0.7 Å off their sites. At a charge of 0, with five unpaired electrons and 97% of the atoms' spin on one Mn, it has 4 H at 1.77 Å, where Zn had 4 H at 1.66 Å.", "In HSE06 some of the charge is in a band at a charge of −3, so that state is left out.", "At a charge of +2 at least one starting structure didn't settle, or rearranged the whole cell, and is left out. Where Mn has a partly filled d or f shell, its levels are less sure, since its structures and spins come from semilocal functionals, and a hybrid too can misplace such a shell.", "HSE06 often makes so wide a gap too narrow, by a few tenths of an eV or, in the widest, by over 2 eV, so levels may lie further from one edge or both than is given, and one just inside the true gap may be missed."]}, "run_times": {"this_property": ["Our DFT code, r²SCAN single point (18 atoms, 3×3×3 k-mesh): 7 s on 4 vCPUs (AMD EPYC).", "Our DFT code, HSE06 single point (18 atoms, 16 k-points): 36 s on 16 vCPUs (AMD EPYC).", "Our DFT code, r²SCAN single point with band energies (18 atoms, 75 k-points, bands at 4 k-points): 10 s on 4 vCPUs (AMD EPYC).", "Our DFT code, r²SCAN DFPT Γ-point phonons, permittivity and Born charges with their ground state (18 atoms, 3×3×3 k-mesh, further k-points of its own for the field's response): 28 s on 16 vCPUs (AMD EPYC).", "pydefect, finite-size charge corrections, 46 runs: 2 to 3 s each on 4 vCPUs, summing to 99 s.", "Its runs, timed or not, include those on the perfect crystal, and the semilocal search for the defect's structures."]}}